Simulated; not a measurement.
{"formula": "SrMgIn2", "space_group": "P4/mmm", "property": "orbital make-up of the electronic states", "method": {"name": "r²SCAN, with Löwdin's projections of the states", "program": "our DFT code", "known_error": "In our tests on 61 crystals, our DFT code and VASP agreed within 0.05 eV on a centre and 1 point on a share nine times in ten, but another choice of orbitals often changes a share by 10 to 60% of itself, and typically moves a centre by 0.1 eV, or by 0.3 for an early metal's d and 0.7 for a metal's p."}, "notes": ["Our DFT code projects the states on free atoms' orbitals, made orthogonal by Löwdin's method, and our own script averages over energy, so counts and shares are approximate.", "A shell's centre is the mean energy of the middle 80% of its filled states, over all its element's atoms, and its marks are the means around their 10% and 90% points. Its count includes its share of the bonds, so a formally empty shell has one too.", "Energies are from the Fermi level, and states are counted down to −17 eV. A shell may have gaps between its marks, so its centre is a mean and needn't be a level. Weight in a distant band can pull a mark far out, and the centre too.", "Densities of states are of both spins, and are converged to about 5%, except beside narrow peaks and in dips. Those at the Fermi level are averaged over about 0.1 eV, so beside a steep edge they take in its tail.", "The rest of the states lies in shells that aren't named, such as most elements' outer s, or in no orbital, as between the atoms. Most metals' empty p shells aren't projected on, so their neighbours' counts and shares take in part of that weight.", "The empty d shell of Sr is projected on for the shares, and not for the counts.", "The d shell of Sr is wide enough to take in part of the neighbours' states, so its weight at the Fermi level can be too high.", "These states are calculated without spin–orbit coupling, which would split In 5p."], "values": {"filled_shells": {"In 5s": {"electrons_per_atom": 1.5, "centre_eV": -5.24, "lower_mark_eV": -7.6, "upper_mark_eV": -1.9}, "In 5p": {"electrons_per_atom": 2.7, "centre_eV": -2.12, "lower_mark_eV": -5.6, "upper_mark_eV": -0.5}}, "states_at_the_fermi_level_per_eV_per_atom": 0.31, "mean_states_per_eV_per_atom_in_ranges_from_the_fermi_level": {"−1.5 to 0 eV": 0.47, "−0.3 to 0 eV": 0.34, "0 to 0.3 eV": 0.32, "0 to 1.5 eV": 0.47}, "shares_at_the_fermi_level_percent": {"In 5p": 60, "Sr 4d": 22, "In 5s": 8, "the rest": 10}, "states_at_the_fermi_level_per_eV_per_atom_of_its_element": {"Sr 4d": 0.27, "In 5s": 0.052, "In 5p": 0.37}}, "structure": {"cell": {"a": 3.758, "c": 7.751}, "sites": [["Sr", "1a", 0, 0, 0], ["Mg", "1b", 0, 0, 0.5], ["In", "2h", 0.5, 0.5, 0.2957]], "relaxed_in": "r²SCAN", "starting_structure": "a calculated one from the Alexandria database"}, "ground_state": {"method": "r²SCAN", "program": "our DFT code", "energy_above_hull_meV_per_atom": 91, "magnetic_order": "none"}, "notes_on_the_results": {"notes": ["Within 1.5 eV of the Fermi level the density of states, per eV and atom and averaged over about 0.1 eV, is highest (0.64) at −1.05 eV. It stays above half of that from −2.68 to −0.08 eV, which reaches beyond those 1.5 eV. Within 1.5 eV of the Fermi level it is lowest (0.30) at +0.05 eV.", "The remaining notes are on the crystal's structure and ground state.", "Another structure of this formula, one from Alexandria in space group Pnma, lies 65 meV per atom below the crystal."]}, "run_times": {"this_property": ["Our DFT code, r²SCAN single point with density of states, 2 runs (4 atoms, 500 k-points, 2,916-point k-mesh for the density of states): 26 s each on 4 vCPUs (Intel Xeon).", "Of these, the runs added for the analysis of the shells (methods run: r²SCAN) used 1.7 vCPU-minutes.", "Of these, the runs added for the analysis of the Fermi level (methods run: r²SCAN) used 1.7 vCPU-minutes.", "A calculation may also rest on runs that weren't added for it."]}}